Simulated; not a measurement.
{"formula": "CsIn2PuI6", "space_group": "P1", "property": "electric field gradients and quadrupole couplings", "method": {"name": "r²SCAN+U (U = 1 eV on Pu)", "program": "dft", "known_error": "In our tests on 74 crystals, none a known magnet or with a U, 83 quadrupole couplings lay typically 10% from the measured ones, but small ones can be far off, and in four salts with nearly degenerate d orbitals Fe's Mössbauer splittings were mostly 1.6 to 3 times too large."}, "notes": ["The gradients are for atoms at rest. Vzz is the tensor's principal value of largest size. A coupling is the size of eQVzz/h, for the isotope's tabulated quadrupole moment Q (Stone, IAEA, INDC(NDS)-0833, 2021). A site's number counts its element's sites in the structure's order.", "Spin–orbit coupling is left out, which can move the gradients at and beside In, Pu and I. In our tests it moved some heavy elements' by next to nothing, and Bi's in Bi₂Se₃ by over half.", "The gradients are those of the magnetic state, whose order, uneven filling of the orbitals or slight distortion can give a site a gradient or an asymmetry that the structure's symmetry forbids. Where it makes a site's atoms differ, the largest is given. An NQR line leaves out the hyperfine field of that order, which would split it.", "The remaining notes are on the crystal's structure and ground state.", "r²SCAN+U can choose the wrong magnetic order, or give one to a crystal that really has none."], "caution": "Some of these results are doubtful; see the notes after them.", "values": {"sites": {"Cs": {"Vzz_1e21_V_per_m2": 2.44, "asymmetry": 0.84, "isotope": "133Cs", "quadrupole_coupling_size_MHz": 0.202, "highest_NQR_line_MHz": 0.04}, "In1": {"Vzz_1e21_V_per_m2": 0.7, "asymmetry": 0.47, "isotope": "115In", "quadrupole_coupling_size_MHz": 13.1, "highest_NQR_line_MHz": 2.14}, "In2": {"Vzz_1e21_V_per_m2": 1.06, "asymmetry": 0.73, "isotope": "115In", "quadrupole_coupling_size_MHz": 19.7, "highest_NQR_line_MHz": 3.14}, "Pu": {"Vzz_1e21_V_per_m2": null}, "I1": {"Vzz_1e21_V_per_m2": 13.9, "asymmetry": 0.85, "Vzz_axis": "towards a neighbouring Pu", "isotope": "127I", "quadrupole_coupling_size_MHz": 232, "highest_NQR_line_MHz": 62.9}, "I2": {"Vzz_1e21_V_per_m2": -12.3, "asymmetry": 0.8, "Vzz_axis": "at 87° to its shortest bond (to Pu)", "isotope": "127I", "quadrupole_coupling_size_MHz": 204, "highest_NQR_line_MHz": 55.9}, "I3": {"Vzz_1e21_V_per_m2": 12.8, "asymmetry": 0.9, "Vzz_axis": "towards a neighbouring Pu", "isotope": "127I", "quadrupole_coupling_size_MHz": 213, "highest_NQR_line_MHz": 57.3}, "I4": {"Vzz_1e21_V_per_m2": -12.3, "asymmetry": 0.55, "Vzz_axis": "at 88° to its shortest bond (to Pu)", "isotope": "127I", "quadrupole_coupling_size_MHz": 204, "highest_NQR_line_MHz": 58.1}, "I5": {"Vzz_1e21_V_per_m2": -13.1, "asymmetry": 0.46, "Vzz_axis": "at 89° to its shortest bond (to Pu)", "isotope": "127I", "quadrupole_coupling_size_MHz": 218, "highest_NQR_line_MHz": 63.0}, "I6": {"Vzz_1e21_V_per_m2": -15.3, "asymmetry": 0.4, "Vzz_axis": "at 88° to its shortest bond (to Pu)", "isotope": "127I", "quadrupole_coupling_size_MHz": 254, "highest_NQR_line_MHz": 73.9}}}, "structure": {"cell": {"a": 8.353, "b": 8.803, "c": 9.076, "alpha": 63.52, "beta": 63.89, "gamma": 62.49}, "sites": [["Cs", "1a", 0, 0, 0], ["In", "1a", 0.1848, 0.1827, 0.4234], ["In", "1a", 0.6944, 0.7033, 0.8713], ["Pu", "1a", 0.5036, 0.5211, 0.445], ["I", "1a", 0.1465, 0.7343, 0.6751], ["I", "1a", 0.3253, 0.5411, 0.1917], ["I", "1a", 0.4306, 0.1581, 0.6612], ["I", "1a", 0.537, 0.8989, 0.1938], ["I", "1a", 0.7595, 0.4268, 0.6628], ["I", "1a", 0.8861, 0.3677, 0.1797]], "relaxed_in": "r²SCAN+U (U = 1 eV on Pu)", "starting_structure": "a calculated one from the Alexandria database"}, "ground_state": {"method": "r²SCAN+U", "program": "dft", "energy_above_hull_meV_per_atom": 35, "magnetic_order": "ferromagnetic", "kind_of_order_is_decided_in_this_method": false}, "notes_on_the_results": {"notes": ["In 10²¹ V/m², Vzz comes out as +8.33 (asymmetry 0.69) at Pu. That isn't given as a value, since the f shell may be partly filled, and this calculation can't be relied on for which of its orbitals are filled.", "By Löwdin's projections, I1's p orbital along the axis of Vzz holds 1.69 electrons, and the two across it 1.80 each on average; I5's p orbital along the axis of Vzz holds 1.84 electrons, and the two across it 1.72 each on average; I6's p orbital along the axis of Vzz holds 1.83 electrons, and the two across it 1.71 each on average. These counts move charge from anions to cations, so they compare only between sites with like neighbours, and to about 0.03 electron. In our tests an imbalance of under 0.2 electron followed the gradient poorly.", "Where the asymmetry is near 1, Vzz's sign and axis say little.", "The remaining notes are on the crystal's structure and ground state.", "The crystal's relaxation began in space group R3 with 10 atoms in the primitive cell, and didn't keep that symmetry.", "The ground state's moments on plutonium are the spins alone, without the orbital moments that spin–orbit coupling brings. The real moments on plutonium, and their order, may be quite different, or they may vanish.", "The magnetic order is undecided, since the lowest states are too close to rank with confidence. The spins lie 8.4 Å or more apart and hardly couple, so they would be paramagnetic at all but the lowest temperatures.", "The electrons with a U may settle in several states, and this is the lowest that a search found in this cell. An order of f orbitals can distort a crystal far more here than it really does."]}, "run_times": {"this_property": ["r²SCAN+U single point with electric field gradients (10 atoms, 80 k-points, spin-polarised): 72 s on 16 vCPUs (AMD EPYC).", "r²SCAN+U single point (10 atoms, 80 k-points, spin-polarised): 2.1 min on 16 vCPUs (Intel Xeon).", "Together these used 53 vCPU-minutes."]}}